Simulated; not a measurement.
{"title": "On YF₃(010) with one added YF₃ unit, one Y atom takes 1 hfac in exchange for the surface's halide", "sort": "ligand exchange", "process": "A model of a step in thermal atomic layer etching. Materials and reagents are varied systematically, so this pair needn't be a known or workable etch.", "surface": "YF₃(010) with one added YF₃ unit. The reacting atom is the added Y. It starts with 6 F as neighbours, of which 1 F is terminal.", "notation": "Each energy is that of its equation's right side less the left, so it's negative where energy is released. What isn't in square brackets is a gas. hfac is hexafluoroacetylacetonate.", "series": [{"series": "On fluorides and fluorinated surfaces, a metal atom takes 1 hfac in exchange for the surface's halide", "what_changes": "the surface", "here": "YF₃(010) with one added YF₃ unit"}, {"series": "On YF₃(010) with one added YF₃ unit, one Y atom takes 1 of an anionic ligand in exchange for the surface's halide", "what_changes": "the ligand", "here": "hfac"}, {"series": "On YF₃(010) with one added YF₃ unit, one Y atom takes one hfac after another", "what_changes": "their number", "here": 1}], "method": {"slab": "The slab was cut from the crystal, at r²SCAN+rVV10's lattice, as a stoichiometric and nonpolar one whose ending the learned potential PET-MAD chose. Both its sides were relaxed in r²SCAN+rVV10 before its lowest atoms were held. One formula unit was then put on top, in the lowest place that the potential found, as a model of a rough surface. For this record DFT relaxed all but the 36 held atoms of the slab's 148 (Y₃₇F₁₁₁), in a periodic cell of 13.02 by 13.46 Å at 71° (1.66 nm²) that is 32.5 Å high.", "dft": "Plane-wave PAW DFT in our DFT code, with a cutoff of 570 eV (around which the plane waves fade out), the Γ point alone, Gaussian smearing of 0.02 eV and a dipole correction. Each gas is one molecule in a box, at the same cutoff. Structures were converged on r²SCAN+rVV10's own forces, to 0.03 eV/Å unless a doubt says otherwise, by our optimiser, in which a learned potential only chooses the next point. Each energy is then a single point with a search for lower electronic states, magnetic ones included. The values in HSE06-D3(BJ), rev-vdW-DF2, RPBE and ωB97M-V are such single points on r²SCAN+rVV10's structures, and not those methods' own minima or saddles. RPBE has no dispersion term, so can put a state that dispersion binds, as it does a large adsorbed molecule, far too high.", "search": "Each changed surface was searched with the potential PET-MAD-S 1.6, learned from r²SCAN without spin, with D3(BJ) added, in 144 to 480 relaxations from random starts, short hot dynamics, ligands placed anew and hops of anions. Only forms in which every ligand is whole and bonded to the reacting atom, and no other metal atom has moved by over 1.6 Å, were counted. Those counts include a deeper search, from new starts and with more moves of anions, for the surface without its Y atom and 3 F. The vacancy was also searched without the limit on moves, which gained 0.1 eV at most. Molecules' shapes and spins were searched with the learned potential OrbMol-v2. DFT relaxed the lowest one or few of each, and its own lowest is given. A lower form may exist.", "crystal": "The bulk crystal is YF₃ in the space group Pnma, relaxed in r²SCAN+rVV10, with a 4×3×5 mesh of k-points."}, "known_errors": ["This sort missed our check against the temperatures at which chlorosilanes and TiCl₄ begin to etch fluoride powders, which tests only an order. Over 17 cases, the energy of an atom's whole removal from one flat face in r²SCAN+rVV10 put 28 of 38 like pairs (74%) in the measured order, where the mark was 75% and chance gives 50%. Those cases rest on seven slabs, and no other ligand or sort of surface was tested.", "A search with twice the effort and another seed led DFT to a form of one of the changed surfaces over 0.1 eV lower in 11 of 46 repeated cases (by up to 1.33 eV). Those repeats were made without any deeper search. On halides, slabs with 1.5 to 2.1 times the atoms changed 12 cases' energies by 0.076 eV on average (2.1% of their mean size), and by at most 0.22. VASP, on the same structures and where it found the same total moments, changed 26 cases' energies by 0.035 eV on average (1.3% of their mean size), and by at most 0.18. A finer k-mesh changed 24 cases' energies by 0.007 eV on average (0.2% of their mean size), and by at most 0.08.", "With two or more ligands on the atom, one search alone can miss a far lower form. ", "Molecules and crystals passed our check of the changes between like cases, against measured or tabulated enthalpies, which include the vibrations that these energies lack. r²SCAN+rVV10's mean errors, with their shares of the enthalpies' mean size, were 0.17 eV (5%) for 19 sublimations of halides, 0.10 eV (9%) for 13 gaseous dimers and adducts, 0.31 eV (33%) for 9 gas reactions that each exchange two to four F for Cl (half of it from InF₃ alone) and 0.33 eV (35%) for 4 reactions that form gaseous acetylacetonates. In the first two groups its values mostly lie above the enthalpies. On r²SCAN+rVV10's structures the four shares were 4, 8, 50 and 52% in HSE06-D3(BJ); 11, 10, 39 and 46% in rev-vdW-DF2; 43, 42, 41 and 53% in RPBE; 4, 5, 35 and 24% in ωB97M-V.", "Energies are electronic ones, extrapolated to no smearing, with no zero-point, thermal or entropy terms and no spin–orbit coupling. They hold for this slab and coverage, and the slab's size wasn't varied for this case.", "These are differences between minima. No barrier was calculated, nor any decomposition of the ligands, and each gas is the one written molecule, though some would condense or form larger ones."], "values": [{"quantity": "energy to take up the last ligand from its acid", "definition": "[the starting surface] + Hhfac → [the surface with 1 hfac on its Y atom and 1 F fewer] + HF", "eV": {"r²SCAN+rVV10": -0.57, "HSE06-D3(BJ)": -0.56, "rev-vdW-DF2": -0.4, "RPBE": -0.02, "ωB97M-V": -0.62}, "agreement": "The 4 methods with dispersion agree on the sign, and span 0.22 eV, or 39% of r²SCAN+rVV10's value."}, {"quantity": "energy for the atom to leave with its ligands", "definition": "[the surface with 1 hfac on its Y atom and 1 F fewer] → [the surface without its Y atom and 3 F] + YF₂(hfac)", "eV": {"r²SCAN+rVV10": 3.26, "HSE06-D3(BJ)": 3.06, "rev-vdW-DF2": 2.67, "RPBE": 1.34, "ωB97M-V": 3.2}, "agreement": "The 4 methods with dispersion agree on the sign, and span 0.59 eV, or 18% of r²SCAN+rVV10's value. RPBE, without dispersion, has the same sign as r²SCAN+rVV10."}, {"quantity": "energy for the atom to leave as its plain halide", "definition": "[the starting surface] → [the surface without its Y atom and 3 F] + YF₃", "eV": {"r²SCAN+rVV10": 3.49, "HSE06-D3(BJ)": 3.33, "rev-vdW-DF2": 3.0, "RPBE": 1.92, "ωB97M-V": 3.41}, "agreement": "The 4 methods with dispersion agree on the sign, and span 0.49 eV, or 14% of r²SCAN+rVV10's value. RPBE, without dispersion, has the same sign as r²SCAN+rVV10."}, {"quantity": "energy of the whole removal from this site", "definition": "[the starting surface] + Hhfac → [the surface without its Y atom and 3 F] + YF₂(hfac) + HF", "eV": {"r²SCAN+rVV10": 2.68, "HSE06-D3(BJ)": 2.5, "rev-vdW-DF2": 2.27, "RPBE": 1.32, "ωB97M-V": 2.57}, "agreement": "The 4 methods with dispersion agree on the sign, and span 0.41 eV, or 15% of r²SCAN+rVV10's value. RPBE, without dispersion, has the same sign as r²SCAN+rVV10."}, {"quantity": "energy of the whole removal from the bulk crystal", "definition": "[one Y atom's share of the bulk crystal] + Hhfac → YF₂(hfac) + HF", "eV": {"r²SCAN+rVV10": 4.01, "HSE06-D3(BJ)": 3.67, "rev-vdW-DF2": 3.39, "RPBE": 2.02, "ωB97M-V": 3.98}, "agreement": "The 4 methods with dispersion agree on the sign, and span 0.62 eV, or 15% of r²SCAN+rVV10's value. RPBE, without dispersion, has the same sign as r²SCAN+rVV10."}], "states": {"about": "All of these are r²SCAN+rVV10's, unless a key names another method. An atom's number is its place in the cell, and a bonded neighbour is any atom within about 1.3 times the sum of the covalent radii. A slab's gap and edges are those of the whole thin slab at its k-points, surface states and underside included, so they aren't the material's own. Where a molecule has no bound empty level, its LUMO is a state of its box. The dipole is the whole cell's, and is positive where its positive end is on top. Numbers differ from state to state. Positions are those of the reacting atom, its ligands and their bonded neighbours, or of the atoms around a vacancy, with the vacuum along +z.", "each": [{"state": "the starting surface", "formula": "Y₃₇F₁₁₁", "bonded_neighbours_Å": {"Y145": "F146 1.98, F148 2.11, F147 2.16, F130 2.22, F131 2.37, F105 2.49"}, "bonds_that_tie_it_to_the_surface_Å": {"Y145": [2.11, 2.16, 2.22, 2.37, 2.49]}, "bader_charges_e": {"Y145": 2.36}, "gap_eV": {"r²SCAN+rVV10": 7.2, "HSE06-D3(BJ)": 8.52}, "band_edges_from_the_vacuum_eV": {"r²SCAN+rVV10": {"highest_filled": -9.33, "lowest_empty": -2.13}, "HSE06-D3(BJ)": {"highest_filled": -10.44, "lowest_empty": -1.92}}, "dipole_e_Å": -0.48, "positions_Å": "F105 6.87 3.29 14.33; F130 4.60 3.50 15.76; F131 5.82 1.09 15.51; Y145 6.50 2.97 16.78; F146 6.09 2.66 18.69; F147 6.69 5.06 16.26; F148 8.32 2.03 16.26"}, {"state": "the surface with 1 hfac on its Y atom and 1 F fewer", "formula": "Y₃₇C₅HO₂F₁₁₆", "other_starts_relaxed_by_dft_lie_higher_by_eV": [0.36], "bonded_neighbours_Å": {"Y145": "F147 2.10, F146 2.14, F130 2.28, F131 2.38, F105 2.42, O160 2.25, O148 2.27"}, "bonds_that_tie_it_to_the_surface_Å": {"Y145": [2.1, 2.14, 2.28, 2.38, 2.42]}, "ligands'_bonds_to_metal_atoms_Å": ["hfac: O148–Y145 2.27, O160–Y145 2.25"], "rise_from_its_starting_place_Å": -0.07, "bader_charges_e": {"Y145": 2.37, "O148": -1.24, "O160": -1.24, "sum over the ligands": -0.79}, "gap_eV": {"r²SCAN+rVV10": 3.54, "HSE06-D3(BJ)": 4.38}, "band_edges_from_the_vacuum_eV": {"r²SCAN+rVV10": {"highest_filled": -7.48, "lowest_empty": -3.94}, "HSE06-D3(BJ)": {"highest_filled": -7.97, "lowest_empty": -3.59}}, "dipole_e_Å": -0.1, "positions_Å": "F105 7.00 3.34 14.35; F130 4.79 3.83 15.49; F131 5.83 1.19 15.45; Y145 6.57 3.07 16.71; F146 6.84 5.14 16.28; F147 8.32 1.99 16.26; O148 4.77 2.25 17.82; C149 4.44 2.13 19.03; C150 3.04 1.54 19.24; F151 2.97 0.33 18.67; F152 2.13 2.32 18.65; F153 2.72 1.41 20.53; C154 5.21 2.49 20.14; C155 6.47 3.05 19.98; C156 7.29 3.43 21.22; F157 6.68 3.09 22.36; F158 8.48 2.82 21.19; F159 7.50 4.76 21.24; O160 7.06 3.30 18.89; H161 4.82 2.34 21.13"}, {"state": "Hhfac", "formula": "C₅H₂O₂F₆", "bonded_neighbours_Å": {"H1": "O14 1.01"}, "bader_charges_e": {"H1": 0.65, "O14": -1.16}}, {"state": "HF", "formula": "HF", "bonded_neighbours_Å": {"H1": "F2 0.92"}, "bader_charges_e": {"H1": 0.72, "F2": -0.72}}, {"state": "the surface without its Y atom and 3 F", "formula": "Y₃₆F₁₀₈", "bonded_neighbours_Å": {"F130": "Y32 2.22, Y31 2.22", "F131": "Y10 2.22, Y32 2.22", "F105": "Y28 2.27, Y31 2.39, Y32 2.46", "Y28": "8 F at 2.22 to 2.46", "Y31": "8 F at 2.22 to 2.45"}, "gap_eV": {"r²SCAN+rVV10": 7.86, "HSE06-D3(BJ)": 9.2}, "dipole_e_Å": 0.0, "positions_Å": "Y28 9.03 2.39 14.11; Y31 6.16 5.57 14.11; F105 6.96 3.32 14.15; F130 4.95 4.20 15.37; F131 5.91 1.01 15.37"}, {"state": "YF₂(hfac)", "formula": "YC₅HO₂F₈", "bonded_neighbours_Å": {"Y1": "F3 1.99, F2 1.99, O4 2.24, O16 2.24"}, "bader_charges_e": {"Y1": 2.31, "F2": -0.77, "F3": -0.77, "O4": -1.24, "O16": -1.24}, "homo_lumo_gap_eV": {"r²SCAN+rVV10": 3.45, "HSE06-D3(BJ)": 4.29}, "positions_Å": "Y1 10.04 7.63 11.76; F2 9.07 6.05 12.46; F3 11.68 8.19 12.73; O4 10.26 7.65 9.53; C5 9.77 8.37 8.63; C6 10.24 7.99 7.21; F7 9.69 8.76 6.26; F8 9.91 6.72 6.95; F9 11.57 8.11 7.13; C10 8.89 9.44 8.78; C11 8.43 9.84 10.04; C12 7.45 11.02 10.14; F13 6.30 10.61 10.69; F14 7.17 11.56 8.94; F15 7.97 11.98 10.91; O16 8.72 9.33 11.15; H17 8.55 9.97 7.91"}, {"state": "YF₃", "formula": "YF₃", "bonded_neighbours_Å": {"Y1": "F2 1.99, F4 1.99, F3 1.99"}, "bader_charges_e": {"Y1": 2.32, "F4": -0.77}}]}, "run_times": ["r²SCAN+rVV10 relaxation in our DFT code, with the learned potential PET-MAD choosing the steps, 5 runs (144 to 161 atoms): 86 to 364 s each on 16 vCPUs (Intel Xeon).", "r²SCAN+rVV10 single point in our DFT code, with a search for lower electronic states, 5 runs (144 to 161 atoms): 148 to 405 s each on 16 vCPUs (AMD EPYC, Intel Xeon, Intel Xeon 6975P-C).", "search for low forms with the learned potential PET-MAD and D3(BJ), 6 runs (144 to 161 atoms): 3,026 to 6,171 s each on 16 vCPUs (AMD EPYC, Intel Xeon).", "rev-vdW-DF2 single point in our DFT code, with a search for lower electronic states, 4 runs (144 to 161 atoms): 72 to 128 s each on 16 vCPUs (AMD EPYC, Intel Xeon).", "RPBE single point in our DFT code, with a search for lower electronic states, 4 runs (144 to 161 atoms): 53 to 310 s each on 16 vCPUs (AMD EPYC, Intel Xeon).", "HSE06-D3(BJ) single point in our DFT code, with a search for lower electronic states, 4 runs (144 to 161 atoms): 21 to 26 s each on one H100.", "ωB97M-V single point in our DFT code, with a search for lower electronic states, 4 runs (144 to 161 atoms): 54 to 101 s each on one H100.", "search for a molecule's low forms with the learned potential OrbMol-v2, 4 runs (2 to 17 atoms): 13 to 97 s each on 8 vCPUs (AMD EPYC, Intel Xeon).", "r²SCAN+rVV10 relaxation of a molecule in our DFT code, with the learned potential OrbMol-v2 choosing the steps, 4 runs (2 to 17 atoms): 12 to 49 s each on 16 vCPUs (AMD EPYC).", "r²SCAN+rVV10 single point of a molecule in our DFT code, with a search for lower electronic states, 2 runs (15 to 17 atoms): 29 to 78 s each on 16 vCPUs (AMD EPYC, Intel Xeon).", "rev-vdW-DF2 single point of a molecule in our DFT code, with a search for lower electronic states, 2 runs (15 to 17 atoms): 20 to 27 s each on 16 vCPUs (AMD EPYC).", "RPBE single point of a molecule in our DFT code, with a search for lower electronic states, 2 runs (15 to 17 atoms): 13 to 23 s each on 16 vCPUs (AMD EPYC).", "HSE06-D3(BJ) single point of a molecule in our DFT code, with a search for lower electronic states, 2 runs (15 to 17 atoms): 10 to 19 s each on one H200.", "ωB97M-V single point of a molecule in our DFT code, with a search for lower electronic states, 2 runs (15 to 17 atoms): 20 to 22 s each on one H200.", "r²SCAN+rVV10 single point of a molecule in our DFT code, with a search for lower electronic states, 2 runs (2 to 4 atoms): 32 to 41 s each on 8 vCPUs (AMD EPYC).", "rev-vdW-DF2 single point of a molecule in our DFT code, with a search for lower electronic states, 2 runs (2 to 4 atoms): 18 to 20 s each on 8 vCPUs (AMD EPYC).", "RPBE single point of a molecule in our DFT code, with a search for lower electronic states, 2 runs (2 to 4 atoms): 9 to 12 s each on 8 vCPUs (AMD EPYC).", "HSE06-D3(BJ) single point of a molecule in our DFT code, with a search for lower electronic states, 2 runs (2 to 4 atoms): 19 to 25 s each on 8 vCPUs (AMD EPYC).", "ωB97M-V single point of a molecule in our DFT code, with a search for lower electronic states, 2 runs (2 to 4 atoms): 66 to 103 s each on 8 vCPUs (AMD EPYC).", "r²SCAN+rVV10 single point of the bulk crystal in our DFT code, with a search for lower electronic states (16 atoms): 11 s on 16 vCPUs (AMD EPYC).", "rev-vdW-DF2 single point of the bulk crystal in our DFT code, with a search for lower electronic states (16 atoms): 7 s on 16 vCPUs (AMD EPYC).", "RPBE single point of the bulk crystal in our DFT code, with a search for lower electronic states (16 atoms): 6 s on 16 vCPUs (AMD EPYC).", "HSE06-D3(BJ) single point of the bulk crystal in our DFT code, with a search for lower electronic states (16 atoms): 19 s on one H100.", "ωB97M-V single point of the bulk crystal in our DFT code, with a search for lower electronic states (16 atoms): 21 s on one H100."]}